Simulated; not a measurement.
{"formula": "LaPtAl2Si", "space_group": "I4mm", "property": "electric field gradients and quadrupole couplings", "method": {"name": "r²SCAN", "program": "dft", "known_error": "These runs use's own PAW data, which differ from the ground state's."}, "notes": ["The gradients are for atoms at rest. Vzz is the tensor's principal value of largest size. A coupling is the size of eQVzz/h, for the isotope's tabulated quadrupole moment Q (Stone, IAEA, INDC(NDS)-0833, 2021).", "Spin–orbit coupling is left out, which can move the gradients at and beside Pt. In our tests it moved some heavy elements' by next to nothing, and Bi's in Bi₂Se₃ by over half.", "We haven't compared a gradient at Pt with measurement, so the known error doesn't cover it."], "caution": "Some of these results are doubtful; see the notes after them.", "structure": {"cell": {"a": 4.276, "c": 10.667}, "sites": [["La", "2a", 0, 0, 0], ["Pt", "2a", 0, 0, 0.3525], ["Al", "4b", 0, 0.5, 0.2364], ["Si", "2a", 0, 0, 0.5781]], "relaxed_in": "r²SCAN", "starting_structure": "a calculated one from the Open Quantum Materials Database"}, "values": {"sites": {"La": {"Vzz_1e21_V_per_m2": 6.45, "asymmetry": 0.0, "isotope": "139La", "quadrupole_coupling_size_MHz": 32.1, "highest_NQR_line_MHz": 6.88}, "Pt": {"Vzz_1e21_V_per_m2": -6.35, "asymmetry": 0.0, "Vzz_axis": "along c (towards a neighbouring Si)"}, "Al": {"Vzz_1e21_V_per_m2": 3.37, "asymmetry": 0.36, "isotope": "27Al", "quadrupole_coupling_size_MHz": 11.9, "highest_NQR_line_MHz": 3.5}, "Si": {"Vzz_1e21_V_per_m2": -1.1, "asymmetry": 0.0}}}, "ground_state": {"method": "r²SCAN", "program": "dft", "energy_above_hull_meV_per_atom": 0, "magnetic_order": "none"}, "notes_on_the_results": {"notes": ["By Löwdin's projections in the DFT code, Pt's d orbitals hold 9.00 electrons, and dxy + dx²−y² − (dxz + dyz)/2 − dz² is +0.06, with z along the axis of Vzz. These counts move charge from anions to cations, so they compare only between sites with like neighbours, and to about 0.03 electron. A positive imbalance makes Vzz more positive, but uneven p orbitals, which aren't counted, often outweigh it.", "The gradient at Pt is what is left of large parts that cancel.", "At La, Al and Si, a coarser mesh of k-points may change the gradient by up to a quarter, or by 0.04 × 10²¹ V/m² where it is small."]}, "run_times": {"this_property": ["r²SCAN single point with electric field gradients (5 atoms, 4,000 k-points): 40 s on 4 vCPUs (Intel Xeon).", "r²SCAN single point with electric field gradients on a coarser k-mesh as a check (5 atoms, 1,944 k-points): 45 s on 4 vCPUs (Intel Xeon).", "r²SCAN single point (5 atoms, 864 k-points): 21 s on 4 vCPUs (AMD EPYC).", "Together these used 7.1 vCPU-minutes."]}}